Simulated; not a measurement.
{"formula": "CeC2", "space_group": "I4/mmm", "property": "relaxed structure and ground state", "method": {"name": "r²SCAN+D3", "program": "dft", "in_general": "The crystal is relaxed with density functional theory in a plane-wave PAW code, using r²SCAN+D3, with spin. That is r²SCAN, a meta-GGA functional, with the D3(BJ) correction for dispersion forces. DFT starts from a learned potential's guess (PET-MAD or PET-OMat) where that lies near the starting structure, and from the starting structure too where the guess goes far. A few collinear magnetic orders are tried wherever a moment survives, and the relaxation keeps the starting symmetry unless such an order lowers it. All this is at 0 K, for perfectly ordered crystals, without zero-point energy, spin–orbit coupling or a Hubbard U. D3 adds an attraction between pairs of atoms, whose strength goes by their elements and their numbers of neighbours. It is used with Becke–Johnson damping and without its three-body term. D4 has one, but its pair terms differ too, since they depend on charges and have other fitted numbers. In the binding between layers, chains or molecules, that difference outweighed the triples in about half of 38 crystals that we compared. For some elements the pairs' strength can change abruptly with the number of neighbours, which put steps of up to 75 meV per atom in the energies of their measured crystals as we scaled the cells. Such steps turned up with Cr, Mn, Fe, Co, Ni, Ge, Mo, Tc, Ru, Pd, In, Sn, W, Re, Tl and Pb, though seldom with some of them."}, "notes": ["r²SCAN leaves the 4f electron of trivalent Ce at the Fermi level, which can make an insulator a metal. A partly filled 4f shell has several states in r²SCAN, and a calculation can end in one that is up to 0.1 eV per atom above the lowest."], "values": {"volume_Å3_per_atom": 15.24, "density_g_per_cm3": 5.96, "formation_energy_eV_per_atom": -0.289, "band_gap_eV": 0.0, "magnetic_order": "antiferromagnetic", "net_spin_moment_μB_per_formula_unit": 0.0, "largest_atomic_spin_moment_μB": 0.7}, "structure": {"cell": {"a": 3.789, "c": 6.367}, "sites": [["Ce", "2a", 0, 0, 0], ["C", "4e", 0, 0, 0.3979]], "relaxed_in": "r²SCAN+D3", "starting_structure": "a measured one from the Crystallography Open Database", "before_relaxation": {"space_group": "I4/mmm", "cell": {"a": 3.875, "c": 6.477}, "sites": [["Ce", "2a", 0, 0, 0], ["C", "4e", 0, 0, 0.4011]]}}, "measured": ["Measured at an unlisted temperature: a = 3.875 Å and c = 6.477 Å (Atoji, Journal of Chemical Physics 46, 1891, 1967; COD 1528322). The relaxed volume is 6.0% smaller. In the measured cell, the relaxed fractional coordinates put every atom within 0.03 Å of its measured place."], "notes_on_the_results": {"notes": ["Relaxed CeC₂: space group I4/mmm, 3 atoms in the primitive cell, 15.24 Å³ per atom, 5.96 g/cm³", "Neighbours: Ce has 10 C (2 at 2.53 and 8 at 2.76 Å) and 4 Ce at 3.79 Å. C has 1 C at 1.30 Å and 5 Ce (1 at 2.53 and 4 at 2.76 Å).", "Formation energy: −0.289 eV per atom, from fcc Ce (space group Fm-3m) and graphite (space group P6_3/mmc).", "Magnetism: antiferromagnetic, with no net moment. Spins are parallel out to 3.79 Å, and opposed in all of the Ce–Ce pairs at 4.16 Å and in none at 5.36 Å. The spins form alternating (001) layers, 3.2 Å apart. The moments within atomic spheres, whose radii are about 0.4 of each atom's shortest bond and so grow with it, are Ce ±0.70 μB.", "This is the lowest state found from nine collinear starts. On the structure relaxed from parallel spins, rougher runs with fewer k-points give the states these energies in meV per Ce, by the share of Ce–Ce pairs that are opposed: this order (none at 3.80 Å, all at 4.17 Å and none at 6.38 Å), −14.6; none at 3.80 Å, half at 4.17 Å and all at 6.38 Å, −7.6; parallel, 0; all at 3.80 Å, half at 4.17 Å and none at 6.38 Å, +2.5. With each relaxed and with the full k-points, this state lies 13.3 meV per Ce below parallel spins. The list leaves out further states, from +5.0 up.", "Band gap (r²SCAN+D3): none, so it is a metal. The density of states at the Fermi level, averaged over about 0.1 eV, is 0.59 per eV per atom."]}, "run_times": {"this_calculation": ["r²SCAN+D3 single point, 13 runs: from 7 s (3 atoms, 9×9×9 k-mesh, light settings) to 5.2 min (12 atoms, 216 k-points, spin-polarised, light settings) on 4 vCPUs (Intel Xeon), summing to 12 min.", "r²SCAN+D3 single point (6 atoms, 2,400 k-points, spin-polarised): 28 s on 16 vCPUs (Intel Xeon).", "r²SCAN+D3 relaxation (3 atoms, 800 k-points, spin-polarised, 6 steps): 63 s on 4 vCPUs (Intel Xeon).", "r²SCAN+D3 relaxation, 2 runs (spin-polarised): 35 s (6 atoms, 392 k-points, 6 steps) and 49 s (3 atoms, 4,800 k-points, 8 steps) on 16 vCPUs.", "r²SCAN+D3 single point with band energies (6 atoms, 2,400 k-points, bands at 233 k-points, spin-polarised): 31 s on 16 vCPUs (AMD EPYC).", "s-dftd3, D3 dispersion energies at several volumes (3 atoms): 1 s on 4 vCPUs (Intel Xeon).", "Together these used 91 vCPU-minutes."]}}